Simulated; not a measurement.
{"formula": "NiPtNbO6", "space_group": "P4_2nm", "property": "plasma frequency and Fermi velocity", "method": {"name": "r²SCAN+U (U = 2.4 eV on Ni)", "program": "The DFT code and BoltzTraP2 26.3.1", "known_error": "In our tests on 28 metals, its plasma frequencies missed the measured ones by 13% in the median and were mostly too high, most of all in the magnets Fe and FeSn, at 1.7 and 2.6 times the measured."}, "notes": ["BoltzTraP2 interpolated the bands from 256 irreducible k-points. The sums over the Fermi surface are at 300 K, without spin–orbit coupling. The plasma frequency is Drude's, unscreened. All electrons are taken to have one mean free path λ, which isn't calculated. Correlations that make electrons heavier are left out.", "These figures depend on the U, and this method can leave a real Mott insulator metallic.", "These are the figures of the magnetic order that is given, and can change much with that order.", "The remaining notes are on the crystal's structure and ground state.", "r²SCAN+U can choose the wrong magnetic order, or give one to a crystal that really has none."], "caution": "The crystal's structure or ground state is in some doubt; see the notes after the results.", "structure": {"cell": {"a": 4.657, "c": 9.166}, "sites": [["Ni", "2a", 0, 0, 0], ["Pt", "2a", 0, 0, 0.3338], ["Nb", "2a", 0, 0, 0.673], ["O", "4c", 0.1902, 0.1902, 0.5024], ["O", "4c", 0.1948, 0.1948, 0.1706], ["O", "4c", 0.2038, 0.2038, 0.8273]], "relaxed_in": "r²SCAN+U (U = 2.4 eV on Ni)", "starting_structure": "a calculated one from the Alexandria database"}, "values": {"plasma_frequency_eV": 0.93, "rms_fermi_velocity_1e5_m_per_s": 1.16, "resistivity_times_mean_free_path_1e-16_ohm_m2": 70.7, "lowest_plasma_frequency_eV": 0.87, "highest_plasma_frequency_eV": 1.04, "resistivity_times_mean_free_path_along_best_axis_1e-16_ohm_m2": 54.6, "resistivity_times_mean_free_path_along_worst_axis_1e-16_ohm_m2": 83.0, "spin_polarisation_of_current_percent": -69}, "ground_state": {"method": "r²SCAN+U", "program": "dft", "energy_above_hull_meV_per_atom": 61, "magnetic_order": "ferromagnetic", "kind_of_order_is_decided_in_this_method": false}, "notes_on_the_results": {"notes": ["The plasma frequency is 0.87 eV in the ab plane and 1.04 along c, with a root mean square of 0.93.", "The resistivity times λ is 83.0 × 10⁻¹⁶ Ω m² in the ab plane and 54.6 along c, with a harmonic mean of 70.7.", "The mean plasma frequency is 0.37 eV for the majority spin and 0.85 eV for the minority spin, which add in squares. In these sums the two spins have 0.06 and 0.21 states per eV and atom, with root-mean-square velocities of 0.94 and 1.22 × 10⁵ m/s. With one relaxation time, the current's spin polarisation is 69%, in favour of the minority spin.", "The remaining notes are on the crystal's structure and ground state.", "The magnetic order is undecided, since the lowest states are too close to rank with confidence.", "The crystal comes out as a metal with its U, which suits insulators: a U favours moments, and an order of charges or orbitals that would open a gap can be missed.", "Spin–orbit coupling takes the ground state's density of states at the Fermi level from 0.30 to 0.43 per eV per atom."]}, "run_times": {"this_property": ["r²SCAN+U single point with band energies, 5 runs (18 atoms, 512 k-points, spin-polarised): from 32 s (bands at 50 k-points) to 92 s (bands at 320 k-points) on 16 vCPUs (AMD EPYC), summing to 5.7 min.", "BoltzTraP2, band interpolation and Boltzmann transport, 3 runs (18 atoms, 10 bands): from 3 s (50 irreducible k-points) to 3 s (256 irreducible k-points) on 4 vCPUs (AMD EPYC), summing to 9 s.", "Together these used 92 vCPU-minutes."]}}